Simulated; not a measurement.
{"formula": "BaCoSb2", "space_group": "Cmcm", "property": "orbital make-up of the electronic states", "method": {"name": "r²SCAN+rVV10, with Löwdin's projections of the states", "program": "our DFT code", "known_error": "In our tests on 61 crystals, our DFT code and VASP agreed within 0.05 eV on a centre and 1 point on a share nine times in ten, but another choice of orbitals often changes a share by 10 to 60% of itself, and typically moves a centre by 0.1 eV, or by 0.3 for an early metal's d and 0.7 for a metal's p."}, "notes": ["Our DFT code projects the states on free atoms' orbitals, made orthogonal by Löwdin's method, and our own script averages over energy, so counts and shares are approximate.", "A shell's centre is the mean energy of the middle 80% of its filled states, over all its element's atoms, and its marks are the means around their 10% and 90% points. Its count includes its share of the bonds, so a formally empty shell has one too.", "Energies are from the Fermi level, and states are counted down to −12 eV, or −17 for Ba 5p, Sb 5s and Sb 5p. A shell may have gaps between its marks, so its centre is a mean and needn't be a level. Weight in a distant band can pull a mark far out, and the centre too.", "Densities of states are of both spins, and are converged to about 5%, except beside narrow peaks and in dips. Those at the Fermi level are averaged over about 0.1 eV, so beside a steep edge they take in its tail.", "The rest of the states lies in shells that aren't named, such as most elements' outer s, or in no orbital, as between the atoms. Most metals' empty p shells aren't projected on, so their neighbours' counts and shares take in part of that weight.", "The empty d shell of Ba is projected on for the shares, and not for the counts.", "The d shell of Ba is wide enough to take in part of the neighbours' states, so its weight at the Fermi level can be too high.", "These states are calculated without spin–orbit coupling, which would split Ba 5p and Sb 5p.", "The remaining notes are on the crystal's structure and ground state.", "r²SCAN puts the magnetic metals Cr, Fe and Co too low in energy beside many of their compounds, so one that has been made can seem unstable, most of all where that element is among its competing phases.", "r²SCAN+rVV10 can give a metal moments that are too large, or that the real one lacks, and can choose the wrong order."], "caution": "The crystal's structure or ground state is in some doubt; see the notes after the results.", "structure": {"cell": {"a": 4.806, "b": 18.06, "c": 4.795}, "sites": [["Ba", "4c", 0, 0.1057, 0.25], ["Co", "4c", 0, 0.3113, 0.25], ["Sb", "4c", 0, 0.4494, 0.25], ["Sb", "4c", 0, 0.7498, 0.25]], "relaxed_in": "r²SCAN+rVV10", "starting_structure": "a calculated one from the Open Quantum Materials Database"}, "values": {"filled_shells": {"Ba 5p": {"electrons_per_atom": 6.0, "centre_eV": -13.61, "lower_mark_eV": -13.8, "upper_mark_eV": -12.6}, "Co 3d": {"electrons_per_atom": 8.0, "centre_eV": -1.73, "lower_mark_eV": -3.3, "upper_mark_eV": -0.6}, "Sb 5s": {"electrons_per_atom": 1.7, "centre_eV": -9.51, "lower_mark_eV": -11.2, "upper_mark_eV": -5.5}, "Sb 5p": {"electrons_per_atom": 3.9, "centre_eV": -2.97, "lower_mark_eV": -6.1, "upper_mark_eV": -0.9}}, "states_at_the_fermi_level_per_eV_per_atom": 0.49, "mean_states_per_eV_per_atom_in_ranges_from_the_fermi_level": {"−1.5 to 0 eV": 0.92, "−0.3 to 0 eV": 0.54, "0 to 0.3 eV": 0.51, "0 to 1.5 eV": 0.52}, "shares_at_the_fermi_level_percent": {"Co 3d": 48, "Sb 5p": 31, "Ba 5d": 12, "Sb 5s": 3, "the rest": 6}, "states_at_the_fermi_level_per_eV_per_atom_of_its_element": {"Ba 5d": 0.23, "Co 3d": 0.93, "Sb 5s": 0.029, "Sb 5p": 0.3}}, "ground_state": {"method": "r²SCAN+rVV10", "program": "our DFT code", "energy_above_hull_meV_per_atom": 110, "magnetic_order": "antiferromagnetic"}, "notes_on_the_results": {"notes": ["Within 1.5 eV of the Fermi level the density of states, per eV and atom and averaged over about 0.1 eV, is highest (1.45) at −0.95 eV. It stays above half of that from −2.78 to −0.58 eV, which reaches beyond those 1.5 eV. Within 1.5 eV of the Fermi level it is lowest (0.45) at +1.15 eV.", "The remaining notes are on the crystal's structure and ground state.", "In its magnetic order, a distortion strains the crystal by up to 0.5% and shifts atoms by up to 0.02 Å, which is averaged out in the structure that is given."]}, "run_times": {"this_property": ["Our DFT code, r²SCAN+rVV10 single point with density of states, 2 runs (16 atoms, 144 k-points, 800-point k-mesh for the density of states, spin-polarised): 3.8 to 4.2 min each on 16 vCPUs (AMD EPYC).", "Of these, the runs added for the analysis of the shells (methods run: r²SCAN+rVV10) used 66 vCPU-minutes.", "Of these, the runs added for the analysis of the Fermi level (methods run: r²SCAN+rVV10) used 61 vCPU-minutes.", "A calculation may also rest on runs that weren't added for it."]}}